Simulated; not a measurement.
{"formula": "Co3Mn2Cr3O16", "space_group": "Cm", "property": "relaxed structure and formation energy", "method": {"name": "r²SCAN+U (U = 2.3 eV on Co, 1.7 eV on Mn and 1 eV on Cr)", "program": "dft", "known_error": "On oxides and halides with a U in our tests, it missed measured formation enthalpies by 0.03 eV per atom and volumes by 1% on average. Its competing phases and elements may have used any of our builds. Put on one zero, their energies agreed within 0.13 meV per atom in nine of ten, but about one magnetic run in fifty ended in another state."}, "notes": ["A learned potential took the relaxation's first steps, and DFT finished it. No distortion of lower symmetry was looked for, except any that an order of spins or orbitals brings, so the crystal may be unstable against one.", "The hull is built from a list of measured and predicted phases of these elements, in the same method. Most of those were relaxed by a learned potential and then loosely by DFT, which in a few left the potential's cell as it was.", "The energies of the metals with a U, and of O₂, F₂ and Cl₂, each have a shift that is fitted to measured formation enthalpies.", "A label such as Co1 counts that element's sites, in the structure's order.", "The formation energy is relative to Co's fitted energy, Mn's fitted energy, Cr's fitted energy and O₂'s fitted energy.", "In our tests on oxides, the gap in r²SCAN with a U missed measured ones by 0.5 eV on average, and was about as often too wide as too narrow.", "r²SCAN+U can choose the wrong magnetic order, or give one to a crystal that really has none."], "caution": "Some of these results are doubtful; see the notes after them.", "values": {"formation_energy_eV_per_atom": -1.474, "energy_above_hull_meV_per_atom": 175, "band_gap_eV": 0.51, "gap_is_direct": false, "least_direct_gap_eV": 0.64, "density_g_per_cm3": 4.83, "volume_Å3_per_atom": 10.01, "magnetic_order": "ferromagnetic", "kind_of_order_is_decided_in_this_method": true, "net_moment_μB_per_formula_unit": 15.0, "dimensions_of_bonding": 3, "is_polar": true, "nearest_neighbours_Å": {"Cr–O": 1.81, "Co–O": 1.84, "Mn–O": 1.87}, "neighbours": {"Co1 and Co2": "6 O at 1.84 to 1.94 Å [CoO₆ octahedron, angles 81 to 99°]", "Mn1 and Mn2": "6 O at 1.87 to 1.94 Å [MnO₆ octahedron, angles 81 to 94°]", "Cr1 and Cr2": "6 O at 1.81 to 1.99 Å [CrO₆ octahedron, uneven bonds, angles 77 to 104°]", "O1 and O6": "2 Co at 1.87 to 1.90 Å and 1 Mn at 1.88 to 1.93 Å", "O2 and O8": "1 Co at 1.84 to 1.85 Å and 2 Cr at 1.91 to 1.93 Å", "O3 and O5": "2 Co at 1.86 to 1.88 Å and 1 Cr at 1.92 to 1.93 Å", "O4 and O7": "2 Cr at 1.87 to 1.92 Å and 1 Mn at 1.88 to 1.93 Å", "O9, O10, O11 and O12": "1 Cr at 1.81 to 1.99 Å, 1 Mn at 1.87 to 1.94 Å and 1 Co at 1.87 to 1.94 Å"}, "shortest_distances_of_other_pairs_Å": {"Co–Co": 2.8, "Cr–Cr": 2.81, "Co–Mn": 2.81, "Co–Cr": 2.81, "Mn–Cr": 2.94}, "lowest_mixture_of_other_formulas": [{"formula": "CoCrO4", "space_group": "Cmcm", "share_of_atoms": 0.75, "formation_energy_eV_per_atom": -1.587, "structure_is_from": "the Materials Project"}, {"formula": "MnO2", "space_group": "P4_2/mnm", "share_of_atoms": 0.25, "formation_energy_eV_per_atom": -1.836, "structure_is_from": "the Materials Project"}], "energy_above_that_mixture_meV_per_atom": 175}, "structure": {"cell": {"a": 9.785, "b": 5.669, "c": 8.665, "beta": 89.92}, "sites": [["Co", "2a", 0, 0, 0], ["Co", "4b", 0.0853, 0.2526, 0.5039], ["Mn", "2a", 0.5057, 0, 0.2346], ["Mn", "2a", 0.84, 0, 0.7307], ["Cr", "2a", 0.3328, 0, 0.5122], ["Cr", "4b", 0.251, 0.248, 0.0103], ["O", "2a", 0.007, 0, 0.6119], ["O", "2a", 0.1656, 0, 0.896], ["O", "2a", 0.1654, 0, 0.3962], ["O", "2a", 0.3455, 0, 0.1052], ["O", "2a", 0.508, 0, 0.6145], ["O", "2a", 0.6515, 0, 0.3757], ["O", "2a", 0.6968, 0, 0.8747], ["O", "2a", 0.8432, 0, 0.1172], ["O", "4b", 0.0893, 0.2544, 0.1108], ["O", "4b", 0.2564, 0.2511, 0.6091], ["O", "4b", 0.4119, 0.2822, 0.8714], ["O", "4b", 0.4324, 0.218, 0.3745]], "relaxed_in": "r²SCAN+U (U = 2.3 eV on Co, 1.7 eV on Mn and 1 eV on Cr)", "before_relaxation": {"source": "a calculated one from the Materials Project", "space_group": "Cm", "cell": {"a": 9.919, "b": 5.758, "c": 8.842, "beta": 90.2}, "sites": [["Co", "2a", 0, 0, 0], ["Co", "4b", 0.0859, 0.2516, 0.5032], ["Mn", "2a", 0.5067, 0, 0.2344], ["Mn", "2a", 0.8398, 0, 0.73], ["Cr", "2a", 0.3347, 0, 0.5126], ["Cr", "4b", 0.2515, 0.2483, 0.0103], ["O", "2a", 0.0098, 0, 0.6093], ["O", "2a", 0.1641, 0, 0.8968], ["O", "2a", 0.1649, 0, 0.3975], ["O", "2a", 0.3453, 0, 0.1064], ["O", "2a", 0.5112, 0, 0.6137], ["O", "2a", 0.6523, 0, 0.3778], ["O", "2a", 0.6963, 0, 0.8749], ["O", "2a", 0.845, 0, 0.1176], ["O", "4b", 0.0891, 0.2526, 0.1109], ["O", "4b", 0.2563, 0.2522, 0.6091], ["O", "4b", 0.4131, 0.2824, 0.8731], ["O", "4b", 0.4335, 0.2185, 0.376]]}}, "notes_on_the_results": {"notes": ["Through its 6 O, Co1 shares edges with 1 Mn and 4 Cr, and corners with 2 Mn. Through its 6 O, Co2 shares edges with 2 Co, 1 Mn and 2 Cr, and corners with 2 Mn. Through its 6 O, Mn1 shares edges with 2 Co and 1 Cr, and corners with 2 Co and 4 Cr. Through its 6 O, Mn2 shares edges with 1 Co and 2 Cr, and corners with 4 Co and 2 Cr. Through its 6 O, Cr1 shares edges with 4 Co and 1 Mn, and corners with 2 Mn. Through its 6 O, Cr2 shares edges with 2 Co, 1 Mn and 2 Cr, and corners with 2 Mn.", "No other structure of this formula was found to lie lower.", "Occupations of the d shells' natural orbitals, out of 1 for each spin, with U = 2.3 eV on Co and 1 eV on Cr and 1.7 eV on Mn: Co1, majority 1.00, 0.99 × 2, 0.62, 0.60 and minority 0.99 × 2, 0.41, 0.32, 0.17; Co2, majority 1.00, 0.99 × 2, 0.61, 0.57 and minority 0.99 × 2, 0.39, 0.37, 0.15; Mn1, majority 0.99 × 2, 0.98, 0.53, 0.52 and minority 0.31 × 2, 0.13, 0.10, 0.09; Mn2, majority 0.99 × 2, 0.98, 0.53, 0.52 and minority 0.31, 0.30, 0.13, 0.10, 0.09. Other sites are left out.", "The electrons with a U may settle in several states, and this is the lowest that a search found in this cell.", "The band gap is indirect, from the zone-boundary point k = (1, 0, 0) to the zone-boundary point k = (0, 0, 0.5). Both edges of the gap belong to the majority spin. The least direct gap within one spin lies at the zone-boundary point k = (1, 0, 0.5). Here k is in the reciprocal axes of the conventional cell."]}, "run_times": {"relaxation_and_ground_state": ["The learned potential PET-OMat, first guess at the structure, which DFT may not use (24 atoms): 17 s on 4 vCPUs (AMD EPYC).", "r²SCAN+U single point, 71 runs (spin-polarised): from 15 s (24 atoms, 75 k-points, light settings) to 3.4 min (24 atoms, 360 k-points) on 16 vCPUs, summing to 44 min.", "r²SCAN+U single point, 6 runs (24 atoms): from 23 s (24 k-points, spin-polarised, light settings) to 3.1 min (36 k-points, spin-polarised) on 4 vCPUs (AMD EPYC), summing to 5.7 min.", "r²SCAN+U search for the lowest filling of the orbitals, 3 runs (24 atoms, 16 k-points, spin-polarised, light settings): 42 s to 10 min each on 4 vCPUs (AMD EPYC), summing to 20 min.", "r²SCAN+U single point, 3 runs (24 atoms, spin-polarised): from 62 s to 97 s (both of those: 48 k-points) on 16 vCPUs (AMD EPYC), summing to 4.1 min.", "r²SCAN+U single point, 3 runs (24 atoms, 36 k-points, spin-polarised): 3.7 to 4.8 min each on 4 vCPUs (AMD EPYC), summing to 13 min.", "r²SCAN+U relaxation, 8 runs (spin-polarised): from 52 s (24 atoms, 75 k-points, 6 steps) to 6.2 min (24 atoms, 360 k-points, 9 steps) on 16 vCPUs (AMD EPYC), summing to 18 min.", "r²SCAN+U single point with band energies, 3 runs (24 atoms, 196 k-points, spin-polarised): from 49 s (bands at 10 k-points) to 91 s (bands at 164 k-points) on 16 vCPUs (AMD EPYC), summing to 3.2 min.", "Together these used 21 vCPU-hours."]}}